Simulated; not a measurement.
{"formula": "Y2O2(CO3)", "space_group": "Cmcm", "property": "effective masses", "method": {"name": "r²SCAN without spin–orbit coupling or phonons, as the bare bands' conductivity masses, averaged over each edge's carriers at 300 K", "program": "The DFT code and BoltzTraP2 26.3.1", "known_error": "In our tests against HSE06 with spin–orbit coupling, r²SCAN's mean masses were 8% off for the electrons of 12 semiconductors and 13% off for the holes of nine, which were mostly too light."}, "notes": ["A carrier's mass is the harmonic mean over directions.", "The distance to the next band is the least at one k-point, among the states within 0.1 eV of the edge.", "Coordinates of k are in the reciprocal axes of the conventional cell.", "The remaining notes are on the crystal's structure and ground state.", "The gap in r²SCAN is typically 20 to 30% too narrow, by our tests."], "caution": "The crystal's structure or ground state is in some doubt; see the notes after the results.", "values": {"electron_mass_mₑ": 1.2, "electron_masses_by_direction_mₑ": {"along a": 0.88, "along b": 0.93, "along c": 2.5}, "electron_density_of_states_mass_mₑ": 1.9, "effective_density_of_conduction_states_at_300_K_per_cm3": 6.8e+19, "conduction_bottom_at": "near k = (0.32, 1, 0)", "distance_to_the_next_conduction_band_eV": 0.0, "hole_mass_mₑ": 1.7, "hole_masses_by_direction_mₑ": {"along c": 1.1, "along b": 2.0, "along a": 3.2}, "hole_density_of_states_mass_mₑ": 2.9, "effective_density_of_valence_states_at_300_K_per_cm3": 1.3e+20, "valence_top_at": "near k = (0.26, 1, 0)", "distance_to_the_next_valence_band_eV": 0.12}, "structure": {"cell": {"a": 3.766, "b": 6.834, "c": 15.062}, "sites": [["Y", "8f", 0, 0.1654, 0.0933], ["C", "4c", 0, 0.428, 0.25], ["O", "4c", 0, 0.2425, 0.25], ["O", "8f", 0, 0.1633, 0.5576], ["O", "8f", 0, 0.4837, 0.6744]], "relaxed_in": "r²SCAN", "starting_structure": "a calculated one, made by putting other elements into a structure from the Materials Project or the Crystallography Open Database and relaxing it with the learned potential PET-OMat"}, "ground_state": {"method": "r²SCAN", "program": "dft", "energy_above_hull_meV_per_atom": 32, "magnetic_order": "none"}, "notes_on_the_results": {"notes": ["The remaining notes are on the crystal's structure and ground state.", "The crystal lies 32 meV per atom above another structure of this formula, one built by analogy with a form of La₂CO₅, in space group C2/c."]}, "run_times": {"this_property": ["r²SCAN single point with band energies, 5 runs (16 atoms, 48 k-points): from 6 s (bands at 72 k-points) to 15 s (bands at 320 k-points) on 16 vCPUs (AMD EPYC), summing to 53 s.", "r²SCAN single point with band energies (16 atoms, 48 k-points, bands at 2 k-points): 8 s on 4 vCPUs (Intel Xeon).", "BoltzTraP2, band interpolation and Boltzmann transport (16 atoms, 6 bands, 510 irreducible k-points): 9 s on 4 vCPUs (AMD EPYC).", "Together these used 15 vCPU-minutes."]}}